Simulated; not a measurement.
{"formula": "Y4Pd12Zn", "space_group": "Im-3m", "property": "orbital make-up of the electronic states", "method": {"name": "r²SCAN, with Löwdin's projections of the states", "program": "our DFT code", "known_error": "In our tests on 61 crystals, our DFT code and VASP agreed within 0.05 eV on a centre and 1 point on a share nine times in ten, but another choice of orbitals often changes a share by 10 to 60% of itself, and typically moves a centre by 0.1 eV, or by 0.3 for an early metal's d and 0.7 for a metal's p."}, "notes": ["Our DFT code projects the states on free atoms' orbitals, made orthogonal by Löwdin's method, and our own script averages over energy, so counts and shares are approximate.", "A shell's centre is the mean energy of the middle 80% of its filled states, over all its element's atoms, and its marks are the means around their 10% and 90% points. Its count includes its share of the bonds, so a formally empty shell has one too.", "In our tests against measurement (in arXiv:1505.05245 and arXiv:2007.11150), r²SCAN put the d states of Zn and Cd 1.6 to 3.2 eV too high.", "Energies are from the Fermi level, and states are counted down to −12 eV, or −17 for Y 4d and Zn 3d. A shell may have gaps between its marks, so its centre is a mean and needn't be a level. Weight in a distant band can pull a mark far out, and the centre too.", "Densities of states are of both spins, and are converged to about 5%, except beside narrow peaks and in dips. Those at the Fermi level are averaged over about 0.1 eV, so beside a steep edge they take in its tail.", "The d shell of Y is wide enough to take in part of the neighbours' states, so its weight in the filled states and at the Fermi level can be too high."], "caution": "Some of these results are doubtful; see the notes after them.", "structure": {"cell": {"a": 8.386}, "sites": [["Y", "8c", 0.25, 0.25, 0.25], ["Pd", "12d", 0.25, 0, 0.5], ["Pd", "12e", 0.2876, 0, 0], ["Zn", "2a", 0, 0, 0]], "relaxed_in": "r²SCAN", "starting_structure": "a calculated one from the Alexandria database"}, "values": {"filled_shells": {"Y 4d": {"electrons_per_atom": 1.9, "centre_eV": -2.89, "lower_mark_eV": -4.6, "upper_mark_eV": -0.7}, "Pd 4d": {"electrons_per_atom": 9.4, "centre_eV": -2.92, "lower_mark_eV": -4.4, "upper_mark_eV": -1.3}, "Zn 3d": {"electrons_per_atom": 10.0, "centre_eV": -7.19, "lower_mark_eV": -7.3, "upper_mark_eV": -6.2}}, "states_at_the_fermi_level_per_eV_per_atom": 0.14, "mean_states_per_eV_per_atom_in_ranges_from_the_fermi_level": {"−1.5 to 0 eV": 0.71, "−0.3 to 0 eV": 0.17, "0 to 0.3 eV": 0.15, "0 to 1.5 eV": 0.29}, "shares_at_the_fermi_level_percent": {"Y 4d": 30, "Pd 4d": 19, "the rest": 50}, "states_at_the_fermi_level_per_eV_per_atom_of_its_element": {"Y 4d": 0.18, "Pd 4d": 0.039, "Zn 3d": 0.007}}, "ground_state": {"method": "r²SCAN", "program": "our DFT code", "energy_above_hull_meV_per_atom": 0, "magnetic_order": "none"}, "notes_on_the_results": {"notes": ["Within 1.5 eV of the Fermi level the density of states, per eV and atom and averaged over about 0.1 eV, is highest (1.46) at the lower end of that range. Within 1.5 eV of the Fermi level it is lowest (0.11) at +0.60 eV.", "The rest of the states lies in shells that aren't named, such as most elements' outer s, or in no orbital, as between the atoms. At the Fermi level it is so large that the named shells are a poor description. Most metals' empty p shells aren't projected on, so their neighbours' counts and shares take in part of that weight."]}, "run_times": {"this_property": ["Our DFT code, r²SCAN single point with density of states (17 atoms, 6×6×6 k-mesh, 11×11×11 k-mesh for the density of states): 22 s on 16 vCPUs (AMD EPYC)."]}}